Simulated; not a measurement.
{"material": "amorphous Zn₀.₉Hf₀.₁O₁.₁ on GaN", "family": "amorphous insulators on GaN and silicon carbide", "design": {"channel": "GaN", "host": "Zn", "guest": "Hf", "share": 0.1, "nitrogen": 0}, "what": "band alignment of amorphous Zn₀.₉Hf₀.₁O₁.₁ on GaN(0001)", "method": "The line-up is the mean of 10 stacks in r²SCAN, and the insulator's edges are the median of 6 vibrating cells in dielectric-dependent PBE0. All were quenched with the learned potential PET-MAD. The channel's edges are HSE06's, with spin–orbit coupling. The code is our DFT code, but for the channel's lattice and spin–orbit shift and the permittivity, which are VASP's. The interfaces are abrupt, with no interlayer. A stack has a gap if r²SCAN gives it over 0.3 eV at its one k-point. The others are averaged in, and the barriers are unsound if they are the majority. The optical permittivity is from r²SCAN in VASP.", "check_against_measurements": {"summary": "Barriers for holes were compared with 18 photoemission values from three groups, mostly of simple oxides on GaN. A change of insulator within one group's values was 0.63 eV off, against 1.03 eV for predicting no change, but among the metal oxides alone it was hardly better than predicting no change. Barriers for electrons failed the same check (1.6 eV off, no better than no change), and oxynitrides, the interface's own dipole and the other properties are unchecked.", "properties": {"barrier for holes": {"bar": "missed, with an error in a change of 0.63 eV, where 0.5 was allowed and predicting no change gives 1.03", "least_change_taken_as_resolved": "0.65 eV"}}, "failed": {"barrier for electrons": "an error in a change of 1.63 eV, against a bar of 0.50 and 1.60 for predicting no change"}}, "known_limit": "Against 12 measured cases on GaN and SiC, ten of this method's conduction edges were within about 0.8 eV, as often high as low. MgO's was about 3 eV too low, and that of an oxide of Al and Ti 1.5 eV too high. So a change in the barrier for electrons between insulators was no better than predicting none.", "caveats": ["By our own rule, a cell is partly crystallised if its cations' strongest Bragg peak is over half a perfect crystal's. Glassy ones have 0.15 to 0.4 of it, and some lie between.", "The hybrid's gaps of these glasses can miss those of real films by about 2 eV either way. Silica's is 9.9 eV against a measured 8.9 (Afanas'ev and Stesmans, 2000), and MgO's barriers on GaN are 2.3 eV for holes and 0.1 for electrons, against a measured 1.2 and 2.8 (Supardan and colleagues, 2019)."], "against_photoemission": "This very pair wasn't compared. In the check's ZnO on GaN, the barrier for holes is 0.71 eV below one group's measured value. This design may miss by another amount.", "percent_of_stacks_with_a_gap": 100.0, "channel_gap_ev": 3.154, "values": {"electron_barrier_ev": -0.464, "hole_barrier_ev": 0.689, "insulator_gap_ev": 3.379, "density_g_cm3": 5.945, "optical_permittivity": 4.163}, "standard_errors_of_sampling": {"electron_barrier_ev": 0.082, "hole_barrier_ev": 0.082, "insulator_gap_ev": 0.072, "density_g_cm3": 0.023, "optical_permittivity": 0.04}, "partly_crystallised_but_counted_with_the_rest": {"stacks": "0 of 10", "cells_of_the_glass": "0 of 6"}, "definitions": "The barrier for holes is the channel's valence edge less the insulator's, and that for electrons is the insulator's conduction edge less the channel's. By our own rule, the glass's valence edge passes over one filled level for every 20 anions, which in oxides usually puts it 0.2 to 0.7 eV under the highest, and with nitrogen can put it further. Its conduction edge passes over up to as many empty levels that are spread over fewer than ten atoms.", "run_times": ["r²SCAN and HSE06 on the channel's crystal in our DFT code (4 atoms): 11 s on 16 vCPUs (Intel Xeon).", "melt, quench and vibrations of the glass with PET-MAD, 6 runs (134 atoms): 1,139 to 3,505 s each on 4 vCPUs (AMD EPYC, Intel Xeon).", "r²SCAN relaxation of the glass in our DFT code, 6 runs (134 atoms): 157 to 312 s each on 16 vCPUs (AMD EPYC, Intel Xeon).", "levels of the glass in our DFT code, once with HSE06 and twice with dielectric-dependent PBE0, 6 runs (134 atoms): 590 to 1,061 s each on 16 vCPUs (AMD EPYC, Intel Xeon).", "melt and quench of the insulator on the channel with PET-MAD, 10 runs (318 atoms): 1,080 to 5,037 s each on 16 vCPUs (AMD EPYC, Intel Xeon).", "r²SCAN relaxation of the stack in our DFT code, 10 runs (408 atoms): 407 to 1,133 s each on 16 vCPUs (AMD EPYC, Intel Xeon)."]}